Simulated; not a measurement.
{"formula": "ZrO2", "space_group": "P2_1/c", "property": "a dopant's or impurity's charge states, levels and formation energy", "of": {"defect": "Ti on Zr's site"}, "series": ["Guests on Zr's site in ZrO2 (P2_1/c)", "Ti on Zr's site in different crystals"], "results": {"r²SCAN": {"method": {"name": "r²SCAN supercell at one k-point, searched from several starting structures in PBEsol, corrected for its size, and set against HSE06's band edges, with the energies of the states that are stable or nearly so from a larger supercell of 144 atoms", "program": "VASP 6.6.1 for the supercells and the alignment of the band edges, and our DFT code for the host's permittivities, gap in HSE06 and competing phases, with our own scripts for the search, the relaxations and the size correction", "known_error": "As it's run here, against 45 measured levels of 3d metals on a site (19 in Si or Ge), this method was 0.21 eV off on average, or 17% of the gap (101% at worst), and mostly too high, where guessing mid-gap is 24% off. Any that it didn't find in the gap (8) count as at its edge. That missed our pass mark, since it often mistook the change from one guest to another. As it's run here, 30 levels of 3d metals were 0.19 eV from measured ones on average, or 22% of their mean depth, and mostly too high. Any that it didn't find in the gap (1) count as at its edge. The tests of the method as it's run here weren't blind: the calculation, and our rules for which values count, were refined after results on those cases had been seen, though nothing was fitted to them. With earlier builds and no larger supercell, a blind test passed our mark on 28 levels of Ti to Cu, nearly all in tetrahedral semiconductors, whose depths were 0.18 eV from measured ones on average (21% of the mean depth), though both in gaps of over 3.5 eV were 0.8 eV too high. Formation energies were checked only for 8 interstitial 3d metals in Si, and were 0.43 eV (16%) from measured ones on average, and mostly too low.", "formation_energies": "They are VASP's, all lowered by 0.11 eV, which is our DFT code's difference from it on single points at a charge of 0, each with its own elements. That is because VASP's PAW files here are lighter."}, "values": {"host_band_gap_in_HSE06_eV": 5.21, "stable_charges": [2, 0, -1, -2], "transition_levels": [{"charges": "+2/0", "above_valence_band_eV": 0.71, "below_conduction_band_eV": 4.5}, {"charges": "0/-1", "above_valence_band_eV": 4.03, "below_conduction_band_eV": 1.18}, {"charges": "-1/-2", "above_valence_band_eV": 4.92, "below_conduction_band_eV": 0.28}], "formation_energy_with_fermi_level_at_valence_band_top_eV": {"+2": -0.93, "0": 0.49, "-1": 4.52, "-2": 9.45}, "formation_energy_with_fermi_level_in_mid_gap_eV": 0.49, "growth_for_these_energies": {"favours_the_defect": "most", "chemical_potentials_from_elements_at_0_K_eV": {"Ti": -7.8, "Zr": -9.04}, "in_equilibrium_with": ["solid TiO₂ from the Materials Project"]}, "unpaired_electrons": {"+2": 0, "0": 0, "-1": 1, "-2": 2}, "capture_of_a_carrier": {"charge_before": -1, "captures": "hole", "zero_phonon_line_eV": 4.03, "relaxation_energy_eV": 0.86, "mean_phonon_energy_meV": 74, "huang_rhys_factor": 11.6, "classical_barrier_to_nonradiative_capture_eV": 2.94, "emission_peak_if_radiative_eV": 3.17, "emission_width_at_300_K_eV": 0.63}, "further_charges_may_be_stable": true}, "bader_charges": {"method": "Bader's partition of r²SCAN's density in our DFT code, on VASP's structures and spins, in units of e. They are usually much smaller than formal charges.", "by_the_cell's_charge": {"+2": {"guest": 2.34, "atom_that_it_replaces": 2.69, "nearest_neighbours": [{"element": "O", "count": 7, "mean_charge": -1.13, "in_the_perfect_crystal": -1.35}]}, "0": {"guest": 2.35, "atom_that_it_replaces": 2.69, "nearest_neighbours": [{"element": "O", "count": 6, "mean_charge": -1.29, "in_the_perfect_crystal": -1.34}]}, "−1": {"guest": 2.05, "atom_that_it_replaces": 2.69, "nearest_neighbours": [{"element": "O", "count": 7, "mean_charge": -1.33, "in_the_perfect_crystal": -1.35}]}, "−2": {"guest": 1.79, "atom_that_it_replaces": 2.69, "nearest_neighbours": [{"element": "O", "count": 7, "mean_charge": -1.35, "in_the_perfect_crystal": -1.35}]}}}, "second_code": {"method": "Our DFT code repeated the stable states in r²SCAN as single points on VASP's structures and spins, with its own PAW files and its own energies of the elements. It then searched each for a lower electronic state, with the spin free and the atoms held. The structures, the band edges, any change in a larger supercell and any hydrogen-like estimate are taken from the first calculation, so those aren't checked.", "levels_above_valence_band": {"(+2/0)": {"VASP_eV": 0.71, "dft_eV": 0.73, "difference_as_percent_of_the_gap": 0.4}, "(0/−1)": {"VASP_eV": 4.03, "dft_eV": 4.02, "difference_as_percent_of_the_gap": -0.2}, "(−1/−2)": {"VASP_eV": 4.92, "dft_eV": 4.95, "difference_as_percent_of_the_gap": 0.5}}, "formation_energy_from_the_elements_in_mid_gap": {"VASP_eV": 1.84, "dft_eV": 1.74, "difference_as_percent": -5.8}, "search_by_charge": {"+2": "It found no state more than 0.05 eV lower.", "0": "It found no state more than 0.05 eV lower.", "−1": "It found no state more than 0.05 eV lower.", "−2": "It found no state more than 0.05 eV lower."}}, "g0w0": {"method": "Our DFT code ran G₀W₀ from r²SCAN, without spin–orbit coupling, on the host's own cell, with a k-mesh of 3×3×3, and on the defect's closed shells, with the supercell's 72 sites and one k-point. A closed shell's quasiparticle gives the level with the atoms held, and our own code corrects that for the cell's size, taking its charge as a point. VASP's energy of the relaxation that follows is added where an electron leaves, and subtracted where one arrives. A level that takes several electrons at once is the mean of its steps. These levels weren't converged in the cell's size or checked against measurements, and a d or f level can depend strongly on the functional from which G₀W₀ starts.", "host's_gap_eV": 5.5, "levels": {"(0/−1)": {"r²SCAN's_level_as_percent_of_HSE06's_gap": 77, "G₀W₀'s_level_above_its_valence_band_eV": 3.96, "as_percent_of_its_gap": 72, "steps": [{"from_charge": 0, "to_charge": -1, "G₀W₀'s_level_with_the_atoms_held_eV": 4.73, "r²SCAN's_relaxation_energy_eV": 0.8, "change_in_a_larger_supercell_eV": 0.02}]}}}}, "HSE06": {"method": {"name": "HSE06 supercell at one k-point, with the atoms relaxed from where r²SCAN left them after a search in PBEsol, and corrected for its size, with r²SCAN's changes of energy in a larger supercell of 144 atoms", "program": "Our DFT code, after the semilocal runs in VASP 6.6.1, with our own scripts for the search, the relaxations and the size correction", "known_error": "As it's run here, against 45 measured levels of 3d metals on a site (19 in Si or Ge), this method was 0.18 eV off on average, or 16% of the gap (101% at worst), where guessing mid-gap is 24% off. Any that it didn't find in the gap (7) count as at its edge. That missed our pass mark, since it often mistook the change from one guest to another. As it's run here, 30 levels of 3d metals were 0.18 eV from measured ones on average, or 21% of their mean depth. Any that it didn't find in the gap (5) count as at its edge. The tests of the method as it's run here weren't blind: the calculation, and our rules for which values count, were refined after results on those cases had been seen, though nothing was fitted to them."}, "values": {"host_band_gap_eV": 5.29, "stable_charges": [2, 0, -1, -2], "transition_levels": [{"charges": "+2/0", "above_valence_band_eV": 0.86, "below_conduction_band_eV": 4.43}, {"charges": "0/-1", "above_valence_band_eV": 3.74, "below_conduction_band_eV": 1.55}, {"charges": "-1/-2", "above_valence_band_eV": 5.14, "below_conduction_band_eV": 0.14}], "capture_of_a_carrier": {"charge_before": -1, "captures": "hole", "zero_phonon_line_eV": 3.74, "relaxation_energy_eV": 1.02, "mean_phonon_energy_meV": 72, "huang_rhys_factor": 14.1, "classical_barrier_to_nonradiative_capture_eV": 1.81, "emission_peak_if_radiative_eV": 2.72, "emission_width_at_300_K_eV": 0.68}, "further_charges_may_be_stable": true}}, "DD-RSH-CAM": {"method": {"name": "DD-RSH-CAM supercell at one k-point, with the atoms relaxed from where r²SCAN left them after a search in PBEsol, and corrected for its size, with r²SCAN's changes of energy in a larger supercell of 144 atoms", "program": "Our DFT code, after the semilocal runs in VASP 6.6.1, with our own scripts for the search, the relaxations and the size correction", "known_error": "As it's run here, against 42 measured levels of 3d metals on a site (19 in Si or Ge), this method was 0.23 eV off on average, or 19% of the gap (89% at worst), where guessing mid-gap is 24% off. Any that it didn't find in the gap (7) count as at its edge. That missed our pass mark, since it often mistook the change from one guest to another. It gave no value for 3 more. As it's run here, 27 levels of 3d metals were 0.44 eV from measured ones on average, or 51% of their mean depth. We count that as a miss. Any that it didn't find in the gap (7) count as at its edge. It gave no value for 3 more, which may be the harder ones. The tests of the method as it's run here weren't blind: the calculation, and our rules for which values count, were refined after results on those cases had been seen, though nothing was fitted to them."}, "values": {"host_band_gap_eV": 6.33, "stable_charges": [2, 0, -1, -2], "transition_levels": [{"charges": "+2/0", "above_valence_band_eV": 1.54, "below_conduction_band_eV": 4.79}, {"charges": "0/-1", "above_valence_band_eV": 4.12, "below_conduction_band_eV": 2.21}, {"charges": "-1/-2", "above_valence_band_eV": 5.8, "below_conduction_band_eV": 0.53}], "capture_of_a_carrier": {"charge_before": -1, "captures": "hole", "zero_phonon_line_eV": 4.12, "relaxation_energy_eV": 1.15, "mean_phonon_energy_meV": 73, "huang_rhys_factor": 15.7, "classical_barrier_to_nonradiative_capture_eV": 1.92, "emission_peak_if_radiative_eV": 2.97, "emission_width_at_300_K_eV": 0.72}, "further_charges_may_be_stable": true}}}, "agreement": "The functionals r²SCAN, HSE06 and DD-RSH-CAM agree that this defect can turn positive (a donor level) or negative (an acceptor level), and that it is stable at a charge of +2, 0, −1 and −2. A level counts here however deep it is, and needn't dope the crystal. Further charges may be stable in each. Of the levels that can be compared, (0/−1) differs most: r²SCAN, HSE06 and DD-RSH-CAM put it 77%, 71% and 65% of the way up their gaps, and differ by 12% of the gap. These results aren't independent: the hybrids start from r²SCAN's structures and spins, or from each other's, and try no other charge, and r²SCAN takes HSE06's band edges.", "formation_energy_from_the_elements_in_mid_gap": {"about": "The guest comes from its element at 0 K, and any atom that it replaces returns to its own, so no compound limits their chemical potentials. The Fermi level is in the middle of HSE06's gap, and each method has its own lowest charge there. The elements have r²SCAN's structures and magnetic orders in each method, but for weak moments and moves worth under 0.05 eV, and any change that r²SCAN found in a larger supercell is added in each. Unless it's noted otherwise, the r²SCAN and rev-vdW-DF2 values are VASP's, shifted by our DFT code's difference from it on single points in r²SCAN. The HSE06 value comes from the same code and supercells as its levels, with no dispersion forces. The rev-vdW-DF2 value comes from single points in VASP on r²SCAN's structures and spins, at each charge within 0.5 eV of the lowest in r²SCAN. HSE06's and rev-vdW-DF2's formation energies haven't been checked against measurements. HSE06's value rests on elemental Ti and Zr, and a hybrid is poorly suited to a metal with partly filled d bands.", "r²SCAN": {"program": "VASP, shifted towards our DFT code", "charge": 0, "energy_eV": 1.74}, "HSE06": {"program": "our DFT code", "charge": 0, "energy_eV": 1.76, "by_charge_with_fermi_level_at_valence_band_top_eV": {"+2": 0.04, "0": 1.76, "−1": 5.5, "−2": 10.64}}, "rev-vdW-DF2": {"program": "VASP, shifted towards our DFT code", "charge": 0, "energy_eV": 1.61}, "agreement": {"on_the_sign": "they agree", "spread_eV": 0.15, "spread_as_percent_of_the_mean_size": 9}}, "explaining_quantities": {"about": "These are for the first supercell, and the charges that came out stable, except those whose energy is only an estimate. Each functional relaxes from the last one's structure, and stops once it's predicted to gain under 8 meV more (16 in r²SCAN, after its first step), so distances may be a few hundredths of an Å off its own minimum, or still the last one's. One k-point can split bonds that should be equal, by as much as 6% for a soft centre in a narrow gap, and so a splitting of that size doesn't show a real distortion. A guest's move off its site may be false too. Orbitals are Kohn–Sham ones at the supercell's one k-point, which misses the band edges, and count from that functional's own valence-band top with no correction for the cell's charge, so they aren't transition levels. The nearest atoms needn't all be bonded.", "host_band_edges_on_r²SCAN's_structure_with_the_mean_potentials_aligned": {"r²SCAN": {"valence_band_top_eV": 0.0, "conduction_band_bottom_eV": 4.15}, "HSE06": {"valence_band_top_eV": -0.7, "conduction_band_bottom_eV": 4.51}}, "host_static_permittivity_in_r²SCAN_principal_values": [16.5, 21.0, 22.8], "r²SCAN": {"moments_and_shares": "within VASP's atomic spheres", "nearest_atoms_of_the_replaced_atom_Å": {"O": [2.06, 2.07, 2.15, 2.16, 2.17, 2.26, 2.26]}, "by_charge": {"+2": {"no_atom_moved_in_this_functional": true, "nearest_atoms_Å": {"O": [1.92, 1.93, 2.0, 2.02, 2.13, 2.16, 2.25]}, "guest_off_its_site_Å": 0.24, "largest_move_of_a_host_atom_Å": 0.92, "the_cell's_moment_μB": 0, "highest_filled_orbital": {"eV": -0.04, "percent_on_the_guest": 1}, "lowest_empty_orbital": {"eV": 3.28, "percent_on_the_guest": 70}}, "0": {"no_atom_moved_in_this_functional": true, "nearest_atoms_Å": {"O": [1.88, 1.93, 2.03, 2.11, 2.12, 2.29, 2.34]}, "guest_off_its_site_Å": 0.09, "largest_move_of_a_host_atom_Å": 0.11, "the_cell's_moment_μB": 0, "highest_filled_orbital": {"eV": -0.03, "percent_on_the_guest": 0}, "lowest_empty_orbital": {"eV": 3.33, "percent_on_the_guest": 85}}, "-1": {"nearest_atoms_Å": {"O": [2.02, 2.05, 2.05, 2.19, 2.19, 2.27, 2.32]}, "guest_off_its_site_Å": 0.06, "largest_move_of_a_host_atom_Å": 0.07, "the_cell's_moment_μB": 1, "moment_on_the_guest_μB": 0.86, "highest_filled_orbital": {"eV": 3.28, "percent_on_the_guest": 85}, "lowest_empty_orbital": {"eV": 4.0, "percent_on_the_guest": 79}}, "-2": {"nearest_atoms_Å": {"O": [2.09, 2.09, 2.13, 2.22, 2.23, 2.27, 2.34]}, "guest_off_its_site_Å": 0.04, "largest_move_of_a_host_atom_Å": 0.1, "the_cell's_moment_μB": 2, "moment_on_the_guest_μB": 1.35, "highest_filled_orbital": {"eV": 4.02, "percent_on_the_guest": 76}, "lowest_empty_orbital": {"eV": 4.35, "percent_on_the_guest": 2}}}}, "HSE06": {"moments_and_shares": "Hirshfeld's and Voronoi's, in our DFT code", "nearest_atoms_of_the_replaced_atom_Å": {"O": [2.06, 2.06, 2.15, 2.15, 2.17, 2.26, 2.27]}, "by_charge": {"+2": {"nearest_atoms_Å": {"O": [1.9, 1.91, 1.99, 2.0, 2.12, 2.18, 2.23]}, "guest_off_its_site_Å": 0.26, "largest_move_of_a_host_atom_Å": 0.94, "the_cell's_moment_μB": 0, "highest_filled_orbital": {"eV": -0.04, "percent_on_the_guest": 1}, "lowest_empty_orbital": {"eV": 4.75, "percent_on_the_guest": 62}}, "0": {"nearest_atoms_Å": {"O": [1.85, 1.91, 2.0, 2.1, 2.11, 2.33, 2.39]}, "guest_off_its_site_Å": 0.12, "largest_move_of_a_host_atom_Å": 0.13, "the_cell's_moment_μB": 0, "highest_filled_orbital": {"eV": -0.05, "percent_on_the_guest": 0}, "lowest_empty_orbital": {"eV": 4.75, "percent_on_the_guest": 72}}, "-1": {"nearest_atoms_Å": {"O": [2.03, 2.05, 2.05, 2.19, 2.2, 2.29, 2.33]}, "guest_off_its_site_Å": 0.06, "largest_move_of_a_host_atom_Å": 0.06, "the_cell's_moment_μB": 1, "moment_on_the_guest_μB": 0.87, "highest_filled_orbital": {"eV": 2.69, "percent_on_the_guest": 78}, "lowest_empty_orbital": {"eV": 5.47, "percent_on_the_guest": 19}}, "-2": {"nearest_atoms_Å": {"O": [2.14, 2.15, 2.17, 2.25, 2.27, 2.3, 2.36]}, "guest_off_its_site_Å": 0.06, "largest_move_of_a_host_atom_Å": 0.15, "the_cell's_moment_μB": 2, "moment_on_the_guest_μB": 1.55, "highest_filled_orbital": {"eV": 4.25, "percent_on_the_guest": 71}, "lowest_empty_orbital": {"eV": 5.5, "percent_on_the_guest": 0}}}}, "DD-RSH-CAM": {"moments_and_shares": "Hirshfeld's and Voronoi's, in our DFT code", "nearest_atoms_of_the_replaced_atom_Å": {"O": [2.05, 2.07, 2.14, 2.14, 2.16, 2.27, 2.29]}, "by_charge": {"+2": {"nearest_atoms_Å": {"O": [1.9, 1.91, 1.98, 1.99, 2.09, 2.19, 2.24]}, "guest_off_its_site_Å": 0.27, "largest_move_of_a_host_atom_Å": 0.96, "the_cell's_moment_μB": 0, "highest_filled_orbital": {"eV": -0.03, "percent_on_the_guest": 0}, "lowest_empty_orbital": {"eV": 5.94, "percent_on_the_guest": 56}}, "0": {"nearest_atoms_Å": {"O": [1.83, 1.91, 1.98, 2.06, 2.11, 2.38, 2.46]}, "guest_off_its_site_Å": 0.14, "largest_move_of_a_host_atom_Å": 0.16, "the_cell's_moment_μB": 0, "highest_filled_orbital": {"eV": -0.05, "percent_on_the_guest": 0}, "lowest_empty_orbital": {"eV": 6.05, "percent_on_the_guest": 66}}, "-1": {"nearest_atoms_Å": {"O": [2.03, 2.04, 2.05, 2.17, 2.21, 2.31, 2.35]}, "guest_off_its_site_Å": 0.06, "largest_move_of_a_host_atom_Å": 0.05, "the_cell's_moment_μB": 1, "moment_on_the_guest_μB": 0.89, "highest_filled_orbital": {"eV": 2.08, "percent_on_the_guest": 77}, "lowest_empty_orbital": {"eV": 6.53, "percent_on_the_guest": 3}}, "-2": {"nearest_atoms_Å": {"O": [2.15, 2.17, 2.19, 2.25, 2.27, 2.33, 2.38]}, "guest_off_its_site_Å": 0.05, "largest_move_of_a_host_atom_Å": 0.15, "the_cell's_moment_μB": 2, "moment_on_the_guest_μB": 1.65, "highest_filled_orbital": {"eV": 4.17, "percent_on_the_guest": 77}, "lowest_empty_orbital": {"eV": 6.54, "percent_on_the_guest": 0}}}}}, "structure": {"host": {"relaxed_in": "r²SCAN", "relaxed_by": "our DFT code", "cell": {"a": 5.153, "b": 5.225, "c": 5.33, "beta": 99.41}, "sites": [["Zr", "4e", 0.2239, 0.0421, 0.2903], ["O", "4e", 0.0504, 0.7427, 0.5221], ["O", "4e", 0.4311, 0.167, 0.6554]], "starting_structure": "a measured one from the Crystallography Open Database"}, "defect_in_r²SCAN": {"supercell_vectors_Å": [[6.014, -5.225, -5.27], [6.014, 5.225, -5.27], [3.43, 0.0, 10.51]], "the_16_nearest_atoms_from_the_guest_by_charge_Å": {"+2": [["O", 1.7, -0.87, 0.26], ["O", -0.55, -1.26, -1.36], ["O", -0.94, -1.3, 1.21], ["O", 1.12, 1.67, 0.18], ["O", -1.41, 1.24, 1.0], ["O", -0.79, 1.23, -1.59], ["O", 1.09, 1.18, 1.58], ["Zr", -2.14, -2.42, -0.41], ["Zr", -2.59, -0.24, 2.23], ["Zr", 2.67, -0.25, 2.18], ["Zr", -1.67, -0.22, -3.06], ["Zr", -2.08, 2.79, -0.42], ["O", -3.35, -0.98, 0.39], ["Zr", -0.4, 2.45, 2.61], ["O", 1.37, -1.63, 2.92], ["O", 2.26, -1.74, -2.35]], "0": [["O", 1.06, 1.39, -0.69], ["O", 1.56, -1.11, 0.25], ["O", 0.65, 0.59, 1.84], ["O", -0.71, -1.45, -1.35], ["O", -1.6, 1.03, 0.93], ["O", -1.22, 1.02, -1.65], ["O", -1.17, -1.61, 1.23], ["Zr", 2.39, -0.47, 2.18], ["Zr", -0.52, 2.11, 2.59], ["Zr", 0.34, 2.12, -2.64], ["Zr", -2.3, 2.54, -0.43], ["Zr", -2.28, -2.62, -0.41], ["Zr", -2.73, -0.49, 2.19], ["Zr", -1.87, -0.47, -3.04], ["O", -3.53, -1.16, 0.31], ["O", 2.08, -2.0, -2.35]], "-1": [["O", 1.15, 1.47, -0.77], ["O", 1.7, -1.11, 0.23], ["O", 0.69, 0.61, 1.83], ["O", -0.66, -1.49, -1.46], ["O", -1.63, 1.1, 0.96], ["O", -1.12, -1.59, 1.18], ["O", -1.18, 1.05, -1.7], ["Zr", 2.44, -0.46, 2.11], ["Zr", -0.47, 2.13, 2.56], ["Zr", -2.23, 2.55, -0.47], ["Zr", 0.41, 2.13, -2.66], ["Zr", -2.22, -2.58, -0.47], ["Zr", -2.67, -0.45, 2.15], ["Zr", -1.8, -0.45, -3.08], ["O", -3.46, -1.12, 0.25], ["O", 1.28, -1.98, 2.87]], "-2": [["O", 1.19, 1.54, -0.74], ["O", 1.77, -1.1, 0.23], ["O", 0.76, 0.64, 1.88], ["O", -1.63, 1.12, 1.01], ["O", -0.63, -1.53, -1.5], ["O", -1.07, -1.6, 1.19], ["O", -1.19, 1.07, -1.7], ["Zr", 2.47, -0.44, 2.11], ["Zr", -0.41, 2.12, 2.58], ["Zr", -2.17, 2.55, -0.45], ["Zr", -2.16, -2.57, -0.46], ["Zr", 0.47, 2.11, -2.62], ["Zr", -2.61, -0.44, 2.16], ["Zr", -1.75, -0.44, -3.06], ["O", -3.41, -1.1, 0.26], ["O", 1.33, -1.98, 2.87]]}}}, "notes": {"on all the methods": ["Charges from +2 to −2 were calculated, in a supercell of 72 atoms whose images lie 9.6 Å apart. There, at one mean-value k-point, away from Γ, VASP relaxed 80 defect structures with PBEsol, and then, with r²SCAN, the best at each charge that the defect held. A relaxation stops, often at its first step in the second functional, once it is predicted to gain under 4 meV more in the first or 8 meV in the second (16 after its first step), and that gain is counted. One that runs out of steps may have up to 50 meV left. The size correction (after Kumagai and Oba) uses a static permittivity of 17 to 23 by axis. Of the structures in PBEsol, 32 began from random distortions, at charges of +2, 0, −1 and −2, and 13 of these came to no usable end. Where PBEsol left other forms near the best there, the lowest few were relaxed in r²SCAN too. That stage found no clearly lower state that is counted.", "The search didn't go past a charge of +2, at which two O are bonded to each other. Such a state can often take a further hole, so a higher charge may be stable.", "An electron that might trap itself beside it wasn't sought.", "This Ti has no valence electron left to give once the defect's charge is 0, so at +2 the further holes are on the host's atoms.", "Only the nearest neighbours are listed, so longer bonds may be left out.", "Every value leaves out spin–orbit coupling, which in r²SCAN hardly changes the host's gap.", "The host was relaxed with its symmetry kept. On a coarser k-mesh that both codes took, VASP's gap with the supercell's PAW files differs from our DFT code's in HSE06 by +0.003 eV (+0.1%), and in DD-RSH-CAM by +0.014 eV (+0.2%).", "DD-RSH-CAM's share of exact exchange comes from the electronic permittivity in r²SCAN, and wasn't made self-consistent. Fitted to the screening in the random-phase approximation on r²SCAN's bands, its inverse range is 1.47 Å⁻¹.", "The search can still miss a lower structure. In 91 settled defects of a random sample, twelve further random starting structures at each charge that they held lowered the least energy at some Fermi level by over 0.1 eV in 11, in r²SCAN's first supercell. The median of those falls was 0.4 eV (17% of the gap), and the largest 1.9 eV. Counting unstable charges too, 27 of 424 states fell by over 0.1 eV. This record's values include no such further random structures.", "To scale any error here, 0.1 eV is 1.9% of this crystal's gap in HSE06. The tests and other runs of ours that the methods' notes cite mostly used earlier builds of the programs."], "on r²SCAN": ["Aligned by the mean electrostatic potential, HSE06's valence-band top lies 0.70 eV below r²SCAN's, and its conduction-band bottom 0.36 eV above r²SCAN's, whose gap is 4.15 eV with the supercell's settings. Unless it is said below, a deep level stays put while those edges move, so its depth changes by that edge's shift.", "With r²SCAN, VASP also relaxed the states that are stable or nearly so in a larger supercell, of 144 atoms whose images lie 12.5 Å apart, and corrected them likewise. That changed their energies by +0.08 eV at +2, 0.00 eV at +1 with the hole trapped, −0.01 eV at 0, +0.02 eV at −1 and +0.03 eV at −2. The results include those changes, while the structures and the relaxation that follows a capture are the first cell's. Any other charge takes the change of the nearest one that was repeated without a trapped carrier. Counting from the valence-band top, the first cell alone gave (+2/0) at 0.76 eV; (0/−1) at 4.01 eV; (−1/−2) at 4.91 eV.", "The level (+2/0) takes more than one electron at once (negative U), and there the charge +1 lies 0.26 eV higher with its hole self-trapped (and its self-interaction taken out).", "At a charge of 0, it has 7 O at 1.88 to 2.34 Å, where Zr had 7 O at 2.05 to 2.27 Å. At a charge of −1, with one unpaired electron and 90% of the atoms' spin on one Ti, it has 7 O at 2.02 to 2.32 Å, where Zr had 7 O at 2.05 to 2.27 Å. At a charge of +2, it has 7 O at 1.92 to 2.25 Å, where Zr had 7 O at 2.05 to 2.27 Å, and one O atom has moved 0.9 Å off its site, and two O have formed a bond of 1.48 Å. At a charge of −2, with two unpaired electrons and 77% of the atoms' spin on one Ti, it has 7 O at 2.09 to 2.34 Å, where Zr had 7 O at 2.05 to 2.27 Å.", "At a charge of −1 the defect can capture a hole from the valence-band top, which frees 4.03 eV. The atoms then move, by 1.3 amu^½ Å in mass-weighted distance, and give 0.86 eV to phonons, so the emission peaks at 3.17 eV. Of that relaxation, 0.31 eV is the correction for the cell's size, mostly for the ions' polarisation beyond it. The motion and its forces are only those within the cell. By the forces that set off that motion, the phonons' mean energy is 74 meV, and so the Huang–Rhys factor is 12. That makes the band 0.59 eV wide at half its height in the cold, and 0.63 eV at 300 K. The two states' parabolas cross 2.9 eV up, which is the classical barrier to capture without light. Any error in HSE06's gap passes into these energies. Stiff modes rule the phonons' mean energy, so the Huang–Rhys factor is a lower bound. This isn't the light of a transition within Ti's own d or f shells, which wasn't calculated. The hole is taken from its band's edge, though by this method it first traps itself in this crystal, by 0.38 eV, which would lower the zero-phonon line by as much. In our tests of an earlier version of this method in GaN, emission peaks were 0.15 to 0.9 eV too low, or 4 to 26% of its gap.", "Where Ti has a partly filled d or f shell, its levels are less sure, since r²SCAN misplaces such a shell. That near the conduction-band bottom, and at so high a charge, (−1/−2) may not lie in the gap at all, given the error of the correction for the cell's size.", "With the Fermi level at the valence-band top, the formation energy is 0.04 eV at a charge of +1. By these runs that charge is never stable.", "O₂ is taken as no richer than at 1000 K and 1 bar, and all else is at 0 K. With the Fermi level less than 0.47 eV above the valence-band top, or less than 0.68 eV below the conduction-band bottom, its energy is below zero, so it would form until it had pushed the Fermi level back.", "The level (−1/−2) lies inside r²SCAN's own conduction band, and would leave the gap if it moved with that edge to HSE06's. By this method, but for the move of the valence-band top to HSE06's, the last hole at a charge of +2 is bound hardly more deeply, if at all, than one that traps itself in the perfect crystal, which gains 0.38 eV with its self-interaction avoided. So it may belong or pass to the host, and that charge may not be stable. HSE06 often makes so wide a gap too narrow, by a few tenths of an eV or, in the widest, by over 2 eV, so levels may lie further from one edge or both than is given, and one just inside the true gap may be missed. The edges' error also passes into the formation energies of charged states, and of those with a shallow or localised carrier.", "At a charge of +2, some of the holes are in a bond between the host's own O atoms. In r²SCAN the lowest such bond that we found in the perfect crystal, calculated likewise, has its own level (+2/0) 0.51 eV above the valence-band top. To move two of the defect's holes into one far away would cost 0.40 eV at +2.", "The chemical potentials rest on energies at 0 K in r²SCAN, by our DFT code, of the elements, the host and any competing phases, each relaxed within its symmetry and searched for lower magnetic states in small cells. Those phases were picked from lists of known and predicted crystals by earlier calculations and learned potentials' estimates, so one may have been missed. Unmeasured cells that seem to be only the host with a little of the guest weren't counted.", "The formation energy depends only on the difference between the two chemical potentials, and other pairs may give the same."], "on HSE06": ["Our DFT code then relaxed the perfect cell and five of the defect's structures in HSE06, on the same lattice. The perfect cell's atoms moved by up to 0.01 Å, which gained 0.04 eV, and the defect's structures were given the same moves beforehand. The valence-band top and the gap of 5.29 eV are HSE06's by our DFT code for the crystal's own cell, whose atoms were relaxed likewise, but on a k-mesh and with its symmetry kept. That widened the gap by 0.08 eV.", "At each structure's end our DFT code searched for a lower electronic state, with the net spin free. The atoms were held in that search, so it can miss a state that is lower only once they have moved. For the states that count it found none more than 0.03 eV lower.", "With r²SCAN, VASP also relaxed the states that are stable or nearly so in a larger supercell, of 144 atoms whose images lie 12.5 Å apart, and corrected them likewise. That changed their energies by +0.08 eV at +2, 0.00 eV at +1, −0.01 eV at 0, +0.02 eV at −1 and +0.03 eV at −2. HSE06 wasn't run in that cell, and its energies at those charges are given the same changes. Any other charge takes the change of the nearest one that was repeated without a trapped carrier. Where its own hole is spread and not trapped, that state takes the change of the one without it.", "As the Fermi level rises through the gap, the defect's charge goes from +2 to 0, then −1, then −2. (+2/0) lies 0.86 eV above the valence-band top and 4.43 eV below the conduction-band bottom. It takes more than one electron at once (negative U), and there the charge +1 lies 0.47 eV higher. (0/−1) lies 3.74 eV above the valence-band top and 1.55 eV below the conduction-band bottom. (−1/−2) lies 5.14 eV above the valence-band top and 0.14 eV below the conduction-band bottom.", "Counting from the valence-band top, the study from r²SCAN's energies, in HSE06's gap of 5.21 eV on r²SCAN's structure, has (+2/0) at 0.71 eV; (0/−1) at 4.03 eV; (−1/−2) at 4.92 eV.", "At a charge of 0, it has 7 O at 1.85 to 2.39 Å, where Zr had 7 O at 2.05 to 2.27 Å. At a charge of −1, with one unpaired electron and 88% of the atoms' spin on one Ti, it has 7 O at 2.03 to 2.33 Å, where Zr had 7 O at 2.05 to 2.27 Å. At a charge of +2, it has 7 O at 1.90 to 2.23 Å, where Zr had 7 O at 2.05 to 2.27 Å, and lies 0.3 Å off the site, and one O atom has moved 0.9 Å off its site, and two O have formed a bond of 1.45 Å. At a charge of −2, with two unpaired electrons and 78% of the atoms' spin on one Ti, it has 7 O at 2.14 to 2.36 Å, where Zr had 7 O at 2.05 to 2.27 Å.", "The defect's own relaxation in HSE06 gained 0.05 eV at +2, 0.02 eV at +1, 0.03 eV at 0, 0.01 eV at −1 and 0.10 eV at −2.", "At a charge of −1 the defect can capture a hole from the valence-band top, which frees 3.74 eV. The atoms then move, by 1.6 amu^½ Å in mass-weighted distance, and give 1.02 eV to phonons, so the emission peaks at 2.72 eV. Of that relaxation, 0.32 eV is the correction for the cell's size, mostly for the ions' polarisation beyond it. The motion and its forces are only those within the cell. By the forces that set off that motion, the phonons' mean energy is 72 meV, and so the Huang–Rhys factor is 14. That makes the band 0.64 eV wide at half its height in the cold, and 0.68 eV at 300 K. The two states' parabolas cross 1.8 eV up, which is the classical barrier to capture without light. Any error in HSE06's gap passes into these energies. Stiff modes rule the phonons' mean energy, so the Huang–Rhys factor is a lower bound. This isn't the light of a transition within Ti's own d or f shells, which wasn't calculated. This hybrid's light, as it's calculated here, wasn't checked against measurement.", "Where Ti has a partly filled d or f shell, its levels are less sure, since its starting structures and spins come from semilocal functionals, and a hybrid too can misplace such a shell. That near the conduction-band bottom, and at so high a charge, (−1/−2) may not lie in the gap at all, given the error of the correction for the cell's size.", "In the study in r²SCAN, but for the move of the valence-band top to HSE06's, the last hole at a charge of +2 is bound hardly more deeply, if at all, than one that traps itself in the perfect crystal, which gains 0.38 eV with its self-interaction avoided. So it may belong or pass to the host, and that charge may not be stable. HSE06 often makes so wide a gap too narrow, by a few tenths of an eV or, in the widest, by over 2 eV, so levels may lie further from one edge or both than is given, and one just inside the true gap may be missed.", "At a charge of +2, some of the holes are in a bond between the host's own O atoms. In HSE06 the lowest such bond that we found in the perfect crystal, calculated likewise, has its own level (+2/0) 0.67 eV above the valence-band top. To move two of the defect's holes into one far away would cost 0.37 eV at +2."], "on DD-RSH-CAM": ["Our DFT code then relaxed the perfect cell and five of the defect's structures in DD-RSH-CAM, on the same lattice. The perfect cell's atoms moved by up to 0.06 Å, which gained 0.17 eV, and the defect's structures were given the same moves beforehand. The valence-band top and the gap of 6.33 eV are DD-RSH-CAM's by our DFT code for the crystal's own cell, whose atoms were relaxed likewise, but on a k-mesh and with its symmetry kept. That widened the gap by 0.17 eV. DD-RSH-CAM's share of exact exchange falls from 100% at short range to 21% at long range, which is the inverse of the crystal's electronic permittivity, and is half way between at 0.3 Å. Where a band edge is made of d levels whose shell isn't full, DD-RSH-CAM's gap can be far too wide: by 1 to 3 eV in the monoxides from MnO to NiO (Liu et al., 2020, J. Phys.: Condens. Matter 32, 015502). In our tests it is 0.7 eV too wide in TiO₂, whose shell is empty, and in LiCoO₂, whose cobalt has no moment, it is 6.5 eV where HSE06 gives 4.2.", "At each structure's end our DFT code searched for a lower electronic state, with the net spin free. The atoms were held in that search, so it can miss a state that is lower only once they have moved. For the states that count it found none more than 0.03 eV lower.", "With r²SCAN, VASP also relaxed the states that are stable or nearly so in a larger supercell, of 144 atoms whose images lie 12.5 Å apart, and corrected them likewise. That changed their energies by +0.08 eV at +2, 0.00 eV at +1, −0.01 eV at 0, +0.02 eV at −1 and +0.03 eV at −2. DD-RSH-CAM wasn't run in that cell, and its energies at those charges are given the same changes. Any other charge takes the change of the nearest one that was repeated without a trapped carrier. Where its own hole is spread and not trapped, that state takes the change of the one without it.", "As the Fermi level rises through the gap, the defect's charge goes from +2 to 0, then −1, then −2. (+2/0) lies 1.54 eV above the valence-band top and 4.79 eV below the conduction-band bottom. It takes more than one electron at once (negative U), and there the charge +1 lies 0.27 eV higher. (0/−1) lies 4.12 eV above the valence-band top and 2.21 eV below the conduction-band bottom. (−1/−2) lies 5.80 eV above the valence-band top and 0.53 eV below the conduction-band bottom.", "Counting from the valence-band top, the study from r²SCAN's energies, in HSE06's gap of 5.2 eV, has (+2/0) at 0.71 eV; (0/−1) at 4.03 eV; (−1/−2) at 4.92 eV. That puts (+2/0) 4.50 eV, (0/−1) 1.18 eV and (−1/−2) 0.28 eV below HSE06's conduction-band bottom.", "At a charge of 0, it has 7 O at 1.83 to 2.46 Å, where Zr had 7 O at 2.05 to 2.30 Å. At a charge of −1, with one unpaired electron and 89% of the atoms' spin on one Ti, it has 7 O at 2.03 to 2.35 Å, where Zr had 7 O at 2.05 to 2.30 Å. At a charge of +2, it has 7 O at 1.90 to 2.24 Å, where Zr had 7 O at 2.05 to 2.30 Å, and lies 0.3 Å off the site, and one O atom has moved 1.0 Å off its site, and two O have formed a bond of 1.43 Å. At a charge of −2, with two unpaired electrons and 82% of the atoms' spin on one Ti, it has 7 O at 2.15 to 2.38 Å, where Zr had 7 O at 2.05 to 2.30 Å.", "The defect's own relaxation in DD-RSH-CAM gained 0.08 eV at +2, 0.06 eV at +1, 0.04 eV at 0, 0.02 eV at −1 and 0.19 eV at −2.", "At a charge of −1 the defect can capture a hole from the valence-band top, which frees 4.12 eV. The atoms then move, by 1.8 amu^½ Å in mass-weighted distance, and give 1.15 eV to phonons, so the emission peaks at 2.97 eV. Of that relaxation, 0.33 eV is the correction for the cell's size, mostly for the ions' polarisation beyond it. The motion and its forces are only those within the cell. By the forces that set off that motion, the phonons' mean energy is 73 meV, and so the Huang–Rhys factor is 16. That makes the band 0.68 eV wide at half its height in the cold, and 0.72 eV at 300 K. The two states' parabolas cross 1.9 eV up, which is the classical barrier to capture without light. Any error in DD-RSH-CAM's gap passes into these energies. Stiff modes rule the phonons' mean energy, so the Huang–Rhys factor is a lower bound. This isn't the light of a transition within Ti's own d or f shells, which wasn't calculated. This hybrid's light, as it's calculated here, wasn't checked against measurement.", "Where Ti has a partly filled d or f shell, its levels are less sure, since its starting structures and spins come from semilocal functionals, and a hybrid too can misplace such a shell.", "In the study in r²SCAN, but for the move of the valence-band top to HSE06's, the last hole at a charge of +2 is bound hardly more deeply, if at all, than one that traps itself in the perfect crystal, which gains 0.38 eV with its self-interaction avoided. So it may belong or pass to the host, and that charge may not be stable.", "At a charge of +2, some of the holes are in a bond between the host's own O atoms. In DD-RSH-CAM the lowest such bond that we found in the perfect crystal, calculated likewise, has its own level (+2/0) 1.36 eV above the valence-band top. To move two of the defect's holes into one far away would cost 0.36 eV at +2."]}, "run_times": ["HSE06 single point, with a search for lower states, in our DFT code (72 atoms): 295 s on 8 vCPUs (AMD EPYC).", "HSE06 relaxation, with a search for lower states, in our DFT code (72 atoms): 188 s on 8 vCPUs (AMD EPYC).", "HSE06 band edges of the host in our DFT code (12 atoms): 12 s on 16 vCPUs (AMD EPYC).", "HSE06 relaxation of the host's own cell in our DFT code (12 atoms): 41 s on 8 vCPUs (AMD EPYC).", "HSE06 band edges of the host in our DFT code (12 atoms): 31 s on 8 vCPUs (Intel Xeon).", "HSE06 relaxation, with a search for lower states, in our DFT code, 5 runs (72 atoms): 16 to 25 s each on one H200.", "DD-RSH-CAM single point, with a search for lower states, in our DFT code (72 atoms): 439 s on 8 vCPUs (AMD EPYC).", "DD-RSH-CAM relaxation, with a search for lower states, in our DFT code (72 atoms): 479 s on 8 vCPUs (AMD EPYC).", "DD-RSH-CAM band edges of the host in our DFT code (12 atoms): 20 s on 16 vCPUs (AMD EPYC).", "DD-RSH-CAM relaxation of the host's own cell in our DFT code (12 atoms): 230 s on 8 vCPUs (Intel Xeon).", "DD-RSH-CAM band edges of the host in our DFT code (12 atoms): 51 s on 8 vCPUs (AMD EPYC).", "DD-RSH-CAM relaxation, with a search for lower states, in our DFT code, 5 runs (72 atoms): 26 to 49 s each on one H200.", "HSE06 single point, with a search for lower states, in our DFT code (72 atoms): 10 s on one H200.", "DD-RSH-CAM single point, with a search for lower states, in our DFT code (72 atoms): 12 s on one H200.", "HSE06 single point of a reference in our DFT code, 2 runs (2 atoms): 37 to 41 s each on 8 vCPUs (AMD EPYC).", "r²SCAN single point, with a search for lower states, in our DFT code, 5 runs (72 atoms): 36 to 93 s each on 8 vCPUs (AMD EPYC).", "r²SCAN single point of a reference in our DFT code, 2 runs (2 atoms): 6 to 8 s each on 8 vCPUs (AMD EPYC).", "G₀W₀ of the host in our DFT code (12 atoms): 22 s on 16 vCPUs (AMD EPYC).", "G₀W₀ of a doped supercell in our DFT code (72 atoms): 45 s on 16 vCPUs (AMD EPYC)."]}